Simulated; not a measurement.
{"formula": "Ba3SrO4", "space_group": "Cmmm", "property": "point defect", "of": {"defect": "O vacancy", "site": ["O", "4i", 0, 0.2559, 0]}, "method": {"name": "DD-RSH-CAM supercell at one k-point, with the atoms held where r²SCAN left them after a search in PBEsol, and corrected for its size", "program": "VASP 6.6.1, with our DFT code for the band gap and the permittivities, and pydefect 0.10.1 for the correction", "known_error": "Seven anion vacancies' levels were 0.2 eV from measured ones on average."}, "notes": ["In our tests on nine oxides of Zn, Cd or main-group metals, DD-RSH-CAM's gap was always wider than the measured one, by 0.7 eV on average. So this gap may be too wide, and levels may lie nearer one edge or both than is given.", "The remaining notes are on the crystal's structure and ground state.", "The gap in r²SCAN is typically 20 to 30% too narrow, by our tests."], "caution": "Some of these results are doubtful; see the notes after them.", "structure": {"cell": {"a": 7.719, "b": 10.903, "c": 3.853}, "sites": [["Ba", "2a", 0, 0, 0], ["Ba", "4f", 0.25, 0.25, 0.5], ["Sr", "2b", 0.5, 0, 0], ["O", "4h", 0.2595, 0, 0.5], ["O", "4i", 0, 0.2559, 0]], "relaxed_in": "r²SCAN", "starting_structure": "a calculated one from the Alexandria database"}, "values": {"host_band_gap_eV": 4.72, "stable_charges": [2, 1, 0], "further_charges_may_be_stable": true, "transition_levels": [{"charges": "+2/+1", "above_valence_band_eV": 3.18, "below_conduction_band_eV": 1.54}, {"charges": "+1/0", "above_valence_band_eV": null, "below_conduction_band_eV": null}]}, "ground_state": {"method": "r²SCAN", "program": "our DFT code", "energy_above_hull_meV_per_atom": 24, "magnetic_order": "none"}, "notes_on_the_results": {"notes": ["Charges from +2 to 0 were calculated, in a supercell of 48 atoms whose images lie 10.2 Å apart. There, at one mean-value k-point, away from Γ, VASP relaxed six defect structures with PBEsol, and then, with r²SCAN, the best at each charge that the defect held. A relaxation stops, often at its first step in the second functional, once it is predicted to gain under 4 meV more in the first or 8 meV in the second, and that gain is counted. One that runs out of steps may have up to 50 meV left. The size correction (after Kumagai and Oba) uses a static permittivity of 49 to 64 by axis. Of two sites it is on the one that is lowest at a charge of +2, by 0.19 eV in PBEsol. Its other charges were started only there, and on another site its levels may differ.", "VASP then ran DD-RSH-CAM on three of the defect's structures and on the perfect cell, with the atoms held. Those are the states that were stable in r²SCAN or might become so, and the hybrid hasn't tested any other charge. The valence-band top is the perfect cell's highest level, moved by r²SCAN's step from its k-point to the true top, and the gap of 4.7 eV is DD-RSH-CAM's by our DFT code. DD-RSH-CAM's share of exact exchange falls from 100% at short range to 26% at long range, which is the inverse of the crystal's electronic permittivity, and is half way between at 0.4 Å.", "A carrier that is widely spread in r²SCAN isn't shown to be localised in the hybrid. In so small a cell its exchange with itself and the size correction then make its level too deep, so that isn't settled.", "As the Fermi level rises through the gap, the defect's charge goes from +2 to +1, then 0. (+2/+1) lies 3.18 eV above the valence-band top and 1.54 eV below the conduction-band bottom. (+1/0) isn't settled, and came out 4.64 eV above the valence-band top and 0.08 eV below the conduction-band bottom. No negative state was found to be stable in the gap.", "Counting from the valence-band top, the study from r²SCAN's energies, in HSE06's gap of 3.4 eV, has (+2/+1) at 2.40 eV; (+1/0) not settled. That puts (+2/+1) 1.00 eV below HSE06's conduction-band bottom.", "At a charge of +2, its nearest Sr (at first 2.66 Å away) moves about 0.3 Å outwards, and its 5 nearest Ba (at first 2.73 to 2.79 Å away) move about 0.15 Å outwards. At a charge of +1, with one unpaired electron and 89% of the atoms' spin on five Ba, two O and one Sr, its nearest Sr (at first 2.66 Å away) moves about 0.15 Å outwards, and its 5 nearest Ba (at first 2.73 to 2.79 Å away) move about 0.1 Å outwards. At a charge of 0, its nearest Sr (at first 2.66 Å away) moves about 0.15 Å outwards, and its 5 nearest Ba (at first 2.73 to 2.79 Å away) move about 0.1 Å outwards.", "No run was made at a negative charge, since the search stops where PBEsol shows no level of the defect's own for more electrons, so such a state isn't ruled out."]}, "run_times": {"this_property": ["Our DFT code, r²SCAN DFPT permittivity and Born charges with their ground state (8 atoms, 96 k-points, further k-points of its own for the field's response): 14 s on 16 vCPUs (AMD EPYC).", "Our DFT code, RPA@r²SCAN dielectric matrix at one q-point with its ground state (8 atoms, 2 k-points, 676 empty bands, 150 eV screening cutoff): 8 s on 16 vCPUs (AMD EPYC).", "Our DFT code, DD-RSH-CAM single point (8 atoms, 54 k-points): 26 s on 16 vCPUs (AMD EPYC).", "Our DFT code, DD-RSH-CAM's screened stand-in single point with band energies (8 atoms, 54 k-points, bands at 1 k-point): 34 s on 16 vCPUs (AMD EPYC).", "Our DFT code, r²SCAN single point (8 atoms, 54 k-points): 5 s on 4 vCPUs (AMD EPYC).", "Our DFT code, HSE06 single point with band energies (8 atoms, 54 k-points, bands at 1 k-point): 27 s on 16 vCPUs (AMD EPYC).", "Our DFT code, r²SCAN single point with band energies (8 atoms, 128 k-points, bands at 4 k-points): 7 s on 4 vCPUs (AMD EPYC).", "Our DFT code, r²SCAN DFPT Γ-point phonons, permittivity and Born charges with their ground state (8 atoms, 96 k-points, further k-points of its own for the field's response): 20 s on 16 vCPUs (AMD EPYC).", "pydefect, finite-size charge corrections, 8 runs: 2 to 3 s each on 4 vCPUs (AMD EPYC), summing to 21 s.", "Its runs, timed or not, include those on the perfect crystal, and the semilocal search for the defect's structures."]}}